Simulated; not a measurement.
{"formula": "CsNaCeSe3", "space_group": "P2_1/m", "property": "effective masses", "method": {"name": "r²SCAN+rVV10 without spin–orbit coupling or phonons, as the bare bands' conductivity masses, averaged over each edge's carriers at 300 K", "program": "The DFT code and BoltzTraP2 26.3.1"}, "notes": ["A carrier's mass is the harmonic mean over directions.", "The distance to the next band is the least at one k-point, among the states within 0.1 eV of the edge.", "A density-of-states mass gives the effective density of states at 300 K, and can lie under the conductivity mass where a band isn't parabolic.", "Values are capped at 50 mₑ. A heavier mass is only rough, and the interpolation's noise can make it far too light.", "Coordinates of k are in the reciprocal axes of the conventional cell.", "The remaining notes are on the crystal's structure and ground state.", "r²SCAN leaves the 4f electron of trivalent Ce at the Fermi level, which can make an insulator a metal. A partly filled 4f shell has several states in r²SCAN, and a calculation can end in one that is up to 0.1 eV per atom above the lowest."], "caution": "Some of these results are doubtful; see the notes after them.", "structure": {"cell": {"a": 9.177, "b": 4.436, "c": 10.295, "beta": 107.66}, "sites": [["Cs", "2e", 0.2362, 0.25, 0.269], ["Na", "2e", 0.0709, 0.25, 0.6027], ["Ce", "2e", 0.6825, 0.25, 0.1444], ["Se", "2e", 0.1277, 0.25, 0.8835], ["Se", "2e", 0.5251, 0.25, 0.857], ["Se", "2e", 0.7609, 0.25, 0.4284]], "relaxed_in": "r²SCAN+rVV10", "starting_structure": "a calculated one from the Alexandria database"}, "values": {"electron_mass_mₑ": "over 50", "electron_masses_by_direction_mₑ": {"along b": 40, "at 4° from a": "over 50", "at 4° from the normal to the ab plane": "over 50"}, "electron_density_of_states_mass_mₑ": 29, "effective_density_of_conduction_states_at_300_K_per_cm3": 3.8e+21, "conduction_bottom_at": "Γ", "distance_to_the_next_conduction_band_eV": 0.0, "hole_mass_mₑ": 4.7, "hole_masses_by_direction_mₑ": {"along b": 2.4, "at 3° from [101]": 5.7, "at 10° from [10−1]": 18}, "hole_density_of_states_mass_mₑ": 4.6, "effective_density_of_valence_states_at_300_K_per_cm3": 2.5e+20, "valence_top_at": "Γ", "distance_to_the_next_valence_band_eV": 0.0}, "ground_state": {"method": "r²SCAN+rVV10", "program": "dft", "energy_above_hull_meV_per_atom": 90, "magnetic_order": "none"}, "notes_on_the_results": {"notes": ["Electrons, whose edge lies at Γ: 39.9 mₑ along b, 2000 at 4° from a and 6300 at 4° from the normal to the ab plane, with a harmonic mean of 120. Their density-of-states mass, with all bands and valleys, is 28.6 mₑ. At the edge's own wavevector, the next band lies 0.05 eV higher. Among the states within 0.1 eV of the edge, that vertical distance falls to zero.", "HSE06 puts the conduction bottom at zone-boundary point k = (0.5, 0.5, −0.5), so the electrons' masses may differ from these.", "With spin–orbit coupling the conduction bottom is at a point near k = (0.33, 0.46, −0.58), so the electrons' masses may differ from these.", "The conduction band may be cerium's 4f, which r²SCAN misplaces.", "The remaining notes are on the crystal's structure and ground state.", "At its size, the gap in r²SCAN+rVV10 is typically 20 to 40% too narrow, by our tests, and can be under half the real one.", "Its Ce comes out tetravalent, with no moment, which is doubtful in a compound without N, O, F or Cl: in our tests Ce was trivalent in all 30 such compounds that had a gap and a measured structure, though most of their formulas ask for that. So the real crystal, if it exists, may have moments on Ce, and then a narrower gap or none, whatever the method's usual error."], "on_the_method": {"known_error": "We have no test on bands as narrow as its electrons' and holes', whose masses depend strongly on the functional, and whose real carriers often hop as small polarons."}}, "run_times": {"this_property": ["r²SCAN+rVV10 single point with band energies, 5 runs (12 atoms, 30 k-points): from 13 s (bands at 46 k-points) to 81 s (bands at 115 k-points) on 16 vCPUs (Intel Xeon), summing to 3.2 min.", "BoltzTraP2, band interpolation and Boltzmann transport (12 atoms, 21 bands, 344 irreducible k-points): 11 s on 4 vCPUs (AMD EPYC).", "Together these used 52 vCPU-minutes."]}}